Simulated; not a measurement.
{"formula": "C2H10Cl2N2O", "space_group": "P2_1/c", "property": "band gap", "method": {"name": "HSE06, without phonons or spin–orbit coupling, but for the values that name the coupling", "program": "dft", "known_error": "In our tests on crystals of molecules or rare-gas atoms, HSE06's gap was 2 to 4.6 eV narrower than our G₀W₀'s and 3.8 narrower than one measured band gap, though 0.3 above one edge of absorption."}, "values": {"band_gap_eV": 6.95, "gap_type": "direct", "valence_top_at": "Γ", "conduction_bottom_at": "Γ", "least_direct_gap_eV": 6.95, "band_gap_with_spin_orbit_eV": 6.94}, "structure": {"cell": {"a": 10.188, "b": 8.414, "c": 7.427, "beta": 103.14}, "sites": [["C", "4e", 0.1961, 0.0381, 0.0726], ["C", "4e", 0.2822, 0.1146, 0.9562], ["H", "4e", 0.1168, 0.1191, 0.0919], ["H", "4e", 0.1243, 0.0199, 0.3937], ["H", "4e", 0.1394, 0.6661, 0.8085], ["H", "4e", 0.1515, 0.5719, 0.5088], ["H", "4e", 0.2202, 0.1213, 0.8156], ["H", "4e", 0.2565, 0.6019, 1.0022], ["H", "4e", 0.3262, 0.0946, 0.3335], ["H", "4e", 0.3476, 0.5945, 0.7483], ["H", "4e", 0.3709, 0.0426, 0.9518], ["H", "4e", 0.4101, 0.2343, 0.6013], ["O", "4e", 0.3207, 0.2277, 0.5177], ["N", "4e", 0.1943, 0.5673, 0.8762], ["N", "4e", 0.2784, 0.5042, 0.7606], ["Cl", "4e", 0.0353, 0.6719, 0.1497], ["Cl", "4e", 0.4235, 0.6889, 0.1922]], "relaxed_in": "r²SCAN+rVV10", "starting_structure": "a measured one from the Crystallography Open Database"}, "ground_state": {"method": "r²SCAN+rVV10", "program": "dft", "energy_above_hull_meV_per_atom": 221, "band_gap_eV": 5.99, "magnetic_order": "none"}, "notes_on_the_results": {"notes": ["The gap with spin–orbit coupling is HSE06's, less the 0.01 eV that the coupling takes from the gap in r²SCAN on this structure."]}, "run_times": {"this_property": ["HSE06 single point with band energies (68 atoms, 12 k-points, bands at 6 k-points): 71 s on 16 vCPUs (Intel Xeon).", "r²SCAN single point, 2 runs (68 atoms): 6 s (18 k-points) and 9 s (60 k-points) on 16 vCPUs (AMD EPYC).", "r²SCAN single point with band energies, 2 runs (68 atoms, 18 k-points): 7 s (bands at 11 k-points) and 14 s (bands at 68 k-points) on 16 vCPUs (AMD EPYC).", "r²SCAN+SOC single point with band energies (68 atoms, 18 k-points, with a search for the band edges over many further k-points): 18 s on 16 vCPUs (AMD EPYC).", "Together these used 33 vCPU-minutes.", "Of these, the runs added for a study of the band edges with spin–orbit coupling (methods run: r²SCAN, r²SCAN+SOC) used 14 vCPU-minutes.", "A calculation may also rest on runs that weren't added for it."]}}